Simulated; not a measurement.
{"fragment": "H", "formula": "H", "covered_by": "I*, 8 in the cell, or 5.2 a nm²", "face": "NbSi₂(10-12)", "about": "Part of a network of reactions for the thermal atomic layer deposition of NbSi2 on itself. The slab was cut from the crystal at rev-vdW-DF2's lattice (a = 4.810, c = 6.607 Å), and is 7.6 Å thick, with its lowest 52% of atoms held and Si outermost. In rev-vdW-DF2 it had the lowest surface energy, by only 1 to 3%, of 24 endings of 6 low-index faces that aren't polar, each in its smallest cell, at chemical potentials midway between those of the film's equilibria with its two neighbouring solids. In rev-vdW-DF2's tests of this slab with Cl, CO and an adatom, a finer k-mesh than the energies' moved an energy of adsorption by up to 0.006 eV (0.5%), a wider cell (where the site was the same) by 0.01 eV (1.0%), and more held layers by 0.03 eV (2.5%), where the percentages are of those energies' mean size.", "method": "Plane-wave PAW DFT in our DFT code. rev-vdW-DF2 made the structures and vibrations, from starts that learned potentials proposed, and r²SCAN+rVV10, optB88-vdW and RPBE are single points on those structures. optB88-vdW is close kin to rev-vdW-DF2, so their agreement shows little. RPBE has no dispersion, so it binds large fragments too weakly, to the slab and to each other. A star marks what is adsorbed. Energies are electronic, with no zero-point energy unless they say so. PET-MAD ran with D3 dispersion. The slab is Nb27Si60, with its lowest 45 atoms held, in a cell of 1.53 nm² by 22.5 Å, with a dipole correction. Its k-mesh is 2×2 shifted for structures and 3×3 shifted for energies, which are extrapolated from a Gaussian smearing of 0.2 eV. Each energy had a search for lower electronic states. rev-vdW-DF2's also tested for a magnet, and the other methods have spin only where it found one. In a bond or a structure the slab's atoms are marked (s) and the layer's (l), and z is from the slab's highest atom under the layer alone. Atoms count as bonded within 1.22 times the sum of their covalent radii plus 0.1 Å, and hollows of different stacking aren't told apart. Wavenumbers are with the slab held still, so by the reduced mass the stretch of a bond to one of its atoms is too low, by up to about half where that atom is much the lighter. The layer is held still too, so the stretch of a heavy atom's bond to one of its light atoms can be several times too low. The layer's copies are spectators, and whatever the equation names is added to them. Every structure has that same count, which stay whole on the slab but are arranged anew, and its energy is taken against the layer alone, as its own search arranged it, which needn't be the lowest way. What is added can squeeze the spectators into the rest of a small cell, which can cost more than on a wide face at this coverage. Only a metal atom that is added, bare or in a complex, may bond to spectators, and not if one of its ligands is their like. Any other bond to one counts as another species, and so as another step. Whether such a layer would form, or last at a process's temperature, isn't tested here.", "the_layer_alone_in_rev-vdW-DF2": {"copies_by_their_bonds": {"I to 1 Nb and 1 Si": 6, "I to 1 Si": 2}}, "known_errors": ["Against 9 binding energies of H, O and small molecules on Ru, Rh and Ir, derived from measurements, the mean absolute error was 0.33 eV (29% of the mean size) in rev-vdW-DF2, 0.49 (43%) in r²SCAN+rVV10, 0.33 (29%) in optB88-vdW and 0.29 (25%) in RPBE. In rev-vdW-DF2, all of them were too strong. RPBE's error is mostly that of NH₃ and two alkanes, which it binds too weakly or not at all. In rev-vdW-DF2, 7 differences between them of over 0.2 eV (0.61 on average) were 25% off, and 100% had the right sign. So rev-vdW-DF2 missed our pass mark (0.2 eV and 25%, with differences under 50% off and 85% right in sign). Trends between faces are barely tested. No measured case had a halogen, a precursor or a large ligand, or was on Mo or a compound.", "That check is of clean faces. Among spectators only two values were checked, water's binding among O on Ru and CO's barrier to burning among O on Rh (with 0.44 of a layer, against the measured 0.5), and the mean absolute error was 0.18 eV (20% of the mean size) in rev-vdW-DF2, 0.33 (37%) in r²SCAN+rVV10, 0.18 (21%) in optB88-vdW and 0.27 (30%) in RPBE. These are too few for a pass.", "A lower arrangement may exist. A fragment that is no step's reactant has seldom had such a start.", "Of 161 random states and tops on covered faces, a search twice as long from another seed found one lower by over 0.1 eV for 29 (18%), by 1.12 eV at most, and only a higher one for 25. It found one for 1 of the 2 that had none.", "In 14 random cases with no spin in the narrower cells, VASP's r²SCAN+rVV10 gave the saddles' heights over their two ends within 0.008 eV of this program's on average (1.0% of their mean size), and 0.04 eV at worst."], "search": "The learned potential PET-MAD relaxed 118 starts, and then 64 changes to the lowest. Some were set aside, as it bonded to a spectator (3 starts). Another learned potential relaxed the lowest again. DFT relaxed 5 of the proposed structures.", "reaction": "0.5 H2(g) → H*", "its_energy_eV": {"covered": {"rev-vdW-DF2": -0.24, "r²SCAN+rVV10": -0.29, "optB88-vdW": -0.28, "RPBE": -0.17, "range": "0.12 eV, 49% of their mean size (0.05 eV without RPBE)", "signs": "agree"}, "clean": {"rev-vdW-DF2": -0.45, "r²SCAN+rVV10": -0.54, "optB88-vdW": -0.42, "RPBE": -0.32}}, "rise_from_the_clean_face_eV": {"rev-vdW-DF2": 0.21, "r²SCAN+rVV10": 0.26, "optB88-vdW": 0.15, "RPBE": 0.14, "range": "0.12 eV, 63% of their mean size (0.11 eV without RPBE)", "signs": "agree"}, "in_rev-vdW-DF2": {"bonded": "H to 1 Si", "bonded_on_the_clean_face": "H to 1 Nb and 1 Si", "bonds_to_the_slab_Å": {"H1–Si(s)": [1.51]}, "bader_charge_e": -0.62, "work_function_eV": {"the_layer_alone": 4.75, "with_it": 4.8}, "wavenumbers_cm-1": "501 556 1973", "to_the_nearest_spectators_Å": ["H1–I(l) 3.53", "H1–I(l) 4.13", "H1–I(l) 4.66"], "structure_Å": "H1 0.00 0.00 1.47; Si(s) -0.21 0.36 0.01; I(l) -3.21 1.41 1.85; I(l) 4.00 -1.02 1.39; I(l) 0.83 -4.58 1.38"}, "run_times": ["a search for a fragment's layers with the learned potential PET-MAD (103 atoms): 1,825 s on 16 vCPUs (AMD EPYC).", "anneals by molecular dynamics, and relaxations with a learned potential, and not DFT (95 atoms): 102 s on one shared H100.", "relaxations with a learned potential, and not DFT, 2 runs (95 to 96 atoms): 1 s each on one shared H100.", "rev-vdW-DF2 relaxation of a slab in our DFT code, 10 runs (95 to 96 atoms): 96 to 338 s each on 16 vCPUs (AMD EPYC, Intel Xeon).", "rev-vdW-DF2 single point on a slab in our DFT code, with a search for lower electronic states, 4 runs (95 to 96 atoms): 28 to 441 s each on 16 vCPUs (AMD EPYC, Intel Xeon).", "a search for a fragment's poses with the learned potential PET-MAD (88 atoms): 64 s on 16 vCPUs (AMD EPYC).", "a search for a fragment's poses among spectators with the learned potential PET-MAD (96 atoms): 569 s on 16 vCPUs (Intel Xeon).", "r²SCAN+rVV10 single point on a slab in our DFT code, with a search for lower electronic states, 2 runs (95 to 96 atoms): 211 to 246 s each on 16 vCPUs (AMD EPYC, Intel Xeon).", "optB88-vdW single point on a slab in our DFT code, with a search for lower electronic states, 2 runs (95 to 96 atoms): 49 to 139 s each on 16 vCPUs (AMD EPYC, Intel Xeon).", "RPBE single point on a slab in our DFT code, with a search for lower electronic states, 2 runs (95 to 96 atoms): 43 to 45 s each on 16 vCPUs (AMD EPYC).", "rev-vdW-DF2 force constants of an adsorbate by finite differences in our DFT code (96 atoms): 90 s on 16 vCPUs (AMD EPYC)."]}